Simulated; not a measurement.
{"formula": "SrBi2O4", "space_group": "I4_1", "property": "spin–orbit splittings at the band edges", "method": {"name": "r²SCAN with spin–orbit coupling", "program": "dft", "known_error": "In our tests on 11 semiconductors with no atom heavier than tellurium, r²SCAN's split-off energies were typically 5% under the measured ones (in Carrier and Wei, arXiv:cond-mat/0403409), while its gaps are usually too narrow, and its spin splittings have had only one test against measurement (Sakano et al., arXiv:1205.3005)."}, "notes": ["The bands, and so the gap, were made self-consistent with spin–orbit coupling, with no atom moved.", "Coordinates of k are in the reciprocal axes of the conventional cell.", "The remaining notes are on the crystal's structure and ground state.", "With spin–orbit coupling a gap in r²SCAN is usually too narrow, so it needn't be nearer the real one than the gap without."], "caution": "The crystal's structure or ground state is in some doubt; see the notes after the results.", "values": {"r²SCAN_gap_without_the_coupling_eV": 2.82, "r²SCAN_gap_with_the_coupling_eV": 2.65, "valence_top_at": "near k = (0.1, 0.38, 0.02)", "conduction_bottom_at": "near k = (0.48, 0.01, 0.2)", "valence_spin_splitting_meV": 16, "conduction_spin_splitting_meV": 98, "conduction_spin_splitting_coefficient_α_eV_Å": 0.33}, "structure": {"cell": {"a": 6.901, "c": 11.013}, "sites": [["Sr", "4a", 0, 0, 0], ["Bi", "8b", 0.0454, 0.2527, 0.621], ["O", "8b", -0.0065, 0.295, 0.862], ["O", "8b", 0.142, 0.3278, 0.4376]], "relaxed_in": "r²SCAN", "starting_structure": "a calculated one from the Alexandria database"}, "ground_state": {"method": "r²SCAN", "program": "dft", "energy_above_hull_meV_per_atom": 113, "magnetic_order": "none"}, "notes_on_the_results": {"notes": ["Without the coupling, neither edge is a threefold level that lies clear of the other bands, so no split-off energy is given.", "Spins at the valence edge: the band's two branches lie 16 meV apart. The edge is a valley away from the k-points at which time reversal makes them meet, so it has no linear coefficient. Of such points the band comes nearest to the edge at the zone-boundary point k = (0.5, 0, 0.5), 31 meV lower, near which its branches part by 2αk, with α of 0.13 eV Å roughly along [3 3 1], 0.09 roughly along [2 −2 −1], and next to nothing at right angles to both.", "Spins at the conduction edge: the band's two branches lie 98 meV apart. The edge lies 0.174 Å⁻¹ from the zone-boundary point k = (0.5, 0, 0.5), where time reversal makes them meet, and 25 meV lower than the band there. Near that point they part by 2αk, with a linear coefficient α of 0.33 eV Å roughly along [1 1 3], 0.11 roughly along [3 0 −1], and next to nothing at right angles to both. The spins mix Rashba's pattern with Dresselhaus's. Their component along any one axis makes up at most 89% of their squared length, with each direction of k weighted by its splitting squared. The points that are equivalent to it, or nearly, have other axes, and over them all the share is 48%. Rashba's pattern makes up 64% of the spins' squared length, with the same weights.", "The remaining notes are on the crystal's structure and ground state.", "The crystal's relaxation moved far from the starting structure.", "The crystal lies 113 meV per atom above another structure of this formula, one from the Materials Project in space group C2/m.", "Without spin–orbit coupling, a wide gap in r²SCAN of an oxide of Bi is typically within about 10% of the measured edge of absorption."]}, "run_times": {"this_property": ["r²SCAN+SOC single point with band energies (14 atoms, 32 k-points, with a search for the band edges over many further k-points): 46 s on 16 vCPUs (AMD EPYC)."]}}